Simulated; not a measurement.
{"formula": "K2Co2(SO4)3", "space_group": "P2_12_12_1", "property": "electric field gradients and quadrupole couplings", "method": {"name": "r²SCAN+U (U = 2.3 eV on Co)", "program": "dft", "known_error": "In our tests on 74 crystals, none a known magnet or with a U, 83 quadrupole couplings lay typically 10% from the measured ones, but small ones can be far off, and in four salts with nearly degenerate d orbitals Fe's Mössbauer splittings were mostly 1.6 to 3 times too large."}, "notes": ["The gradients are for atoms at rest. Vzz is the tensor's principal value of largest size. A coupling is the size of eQVzz/h, for the isotope's tabulated quadrupole moment Q (Stone, IAEA, INDC(NDS)-0833, 2021). A site's number counts its element's sites in the structure's order.", "The gradients are those of the magnetic state, whose order, uneven filling of the orbitals or slight distortion can give a site a gradient or an asymmetry that the structure's symmetry forbids. Where it makes a site's atoms differ, the largest is given. An NQR line leaves out the hyperfine field of that order, which would split it.", "The remaining notes are on the crystal's structure and ground state.", "In our tests on oxides, the gap in r²SCAN with a U missed measured ones by 0.5 eV on average, and was about as often too wide as too narrow.", "r²SCAN+U can choose the wrong magnetic order, or give one to a crystal that really has none.", "With a U, an order of the d orbitals can distort a crystal far more than it really does."], "caution": "Some of these results are doubtful; see the notes after them.", "structure": {"cell": {"a": 9.935, "b": 9.946, "c": 9.95}, "sites": [["K", "4a", 0.0503, 0.0513, 0.0496], ["K", "4a", 0.185, 0.3164, 0.6843], ["Co", "4a", 0.0931, 0.9092, 0.4066], ["Co", "4a", 0.1641, 0.6635, 0.8348], ["S", "4a", 0.0187, 0.221, 0.3777], ["S", "4a", 0.1232, 0.9785, 0.7185], ["S", "4a", 0.2181, 0.3752, 0.0187], ["O", "4a", 0.0011, 0.5809, 0.1703], ["O", "4a", 0.0036, 0.5523, 0.7546], ["O", "4a", 0.0369, 0.8144, 0.2232], ["O", "4a", 0.0573, 0.7445, 0.996], ["O", "4a", 0.0772, 0.3279, 0.0023], ["O", "4a", 0.0979, 0.8345, 0.7392], ["O", "4a", 0.1615, 0.2471, 0.4051], ["O", "4a", 0.1695, 0.0028, 0.5785], ["O", "4a", 0.1903, 0.7275, 0.4633], ["O", "4a", 0.225, 0.0318, 0.8122], ["O", "4a", 0.2407, 0.4999, 0.9407], ["O", "4a", 0.2464, 0.4047, 0.1604]], "relaxed_in": "r²SCAN+U (U = 2.3 eV on Co)", "starting_structure": "a calculated one from the Materials Project"}, "values": {"sites": {"K1": {"Vzz_1e21_V_per_m2": 1.84, "asymmetry": 0.13, "isotope": "39K", "quadrupole_coupling_size_MHz": 2.68, "highest_NQR_line_MHz": 1.34}, "K2": {"Vzz_1e21_V_per_m2": -0.35, "asymmetry": 0.72, "isotope": "39K", "quadrupole_coupling_size_MHz": 0.515, "highest_NQR_line_MHz": 0.279}, "Co1": {"Vzz_1e21_V_per_m2": 8.93, "asymmetry": 0.03, "Vzz_axis": "at 60° to its shortest bond (to O)", "isotope": "59Co", "quadrupole_coupling_size_MHz": 90.7, "highest_NQR_line_MHz": 19.4}, "Co2": {"Vzz_1e21_V_per_m2": 9.06, "asymmetry": 0.17, "Vzz_axis": "at 57° to its shortest bond (to O)", "isotope": "59Co", "quadrupole_coupling_size_MHz": 92.0, "highest_NQR_line_MHz": 19.7}, "S1": {"Vzz_1e21_V_per_m2": -0.57, "asymmetry": 0.87, "isotope": "33S", "quadrupole_coupling_size_MHz": 0.951, "highest_NQR_line_MHz": 0.532}, "S2": {"Vzz_1e21_V_per_m2": -0.61, "asymmetry": 0.69, "isotope": "33S", "quadrupole_coupling_size_MHz": 1.03, "highest_NQR_line_MHz": 0.552}, "S3": {"Vzz_1e21_V_per_m2": -0.62, "asymmetry": 0.83, "isotope": "33S", "quadrupole_coupling_size_MHz": 1.04, "highest_NQR_line_MHz": 0.578}, "O1": {"Vzz_1e21_V_per_m2": 13.6, "asymmetry": 0.18, "isotope": "17O", "quadrupole_coupling_size_MHz": 8.41, "highest_NQR_line_MHz": 2.51}, "O2": {"Vzz_1e21_V_per_m2": 14.0, "asymmetry": 0.13, "isotope": "17O", "quadrupole_coupling_size_MHz": 8.66, "highest_NQR_line_MHz": 2.59}, "O3": {"Vzz_1e21_V_per_m2": 14.6, "asymmetry": 0.04, "isotope": "17O", "quadrupole_coupling_size_MHz": 9.01, "highest_NQR_line_MHz": 2.7}, "O4": {"Vzz_1e21_V_per_m2": 14.1, "asymmetry": 0.12, "isotope": "17O", "quadrupole_coupling_size_MHz": 8.72, "highest_NQR_line_MHz": 2.61}, "O5": {"Vzz_1e21_V_per_m2": 13.6, "asymmetry": 0.19, "isotope": "17O", "quadrupole_coupling_size_MHz": 8.41, "highest_NQR_line_MHz": 2.5}, "O6": {"Vzz_1e21_V_per_m2": 14.2, "asymmetry": 0.13, "isotope": "17O", "quadrupole_coupling_size_MHz": 8.8, "highest_NQR_line_MHz": 2.63}, "O7": {"Vzz_1e21_V_per_m2": 14.2, "asymmetry": 0.11, "isotope": "17O", "quadrupole_coupling_size_MHz": 8.79, "highest_NQR_line_MHz": 2.63}, "O8": {"Vzz_1e21_V_per_m2": 13.6, "asymmetry": 0.18, "isotope": "17O", "quadrupole_coupling_size_MHz": 8.39, "highest_NQR_line_MHz": 2.5}, "O9": {"Vzz_1e21_V_per_m2": 14.6, "asymmetry": 0.03, "isotope": "17O", "quadrupole_coupling_size_MHz": 9.02, "highest_NQR_line_MHz": 2.7}, "O10": {"Vzz_1e21_V_per_m2": 14.6, "asymmetry": 0.04, "isotope": "17O", "quadrupole_coupling_size_MHz": 9.01, "highest_NQR_line_MHz": 2.7}, "O11": {"Vzz_1e21_V_per_m2": 14.1, "asymmetry": 0.13, "isotope": "17O", "quadrupole_coupling_size_MHz": 8.73, "highest_NQR_line_MHz": 2.61}, "O12": {"Vzz_1e21_V_per_m2": 14.2, "asymmetry": 0.11, "isotope": "17O", "quadrupole_coupling_size_MHz": 8.8, "highest_NQR_line_MHz": 2.63}}}, "ground_state": {"method": "r²SCAN+U", "program": "dft", "energy_above_hull_meV_per_atom": 0, "magnetic_order": "antiferromagnetic", "kind_of_order_is_decided_in_this_method": false}, "notes_on_the_results": {"notes": ["By Löwdin's projections, Co1's d orbitals hold 7.18 electrons, and dxy + dx²−y² − (dxz + dyz)/2 − dz² is +0.31, with z along the axis of Vzz; Co2's d orbitals hold 7.18 electrons, and dxy + dx²−y² − (dxz + dyz)/2 − dz² is +0.34, with z along the axis of Vzz. These counts move charge from anions to cations, so they compare only between sites with like neighbours, and to about 0.03 electron. A positive imbalance makes Vzz more positive, but uneven p orbitals, which aren't counted, often outweigh it.", "Where the asymmetry is near 1, Vzz's sign and axis say little.", "The remaining notes are on the crystal's structure and ground state.", "The crystal's relaxation began in space group P2_13 with 76 atoms in the primitive cell, and didn't keep that symmetry.", "The magnetic order is undecided, since the lowest states are too close to rank with confidence.", "The electrons with a U may settle in several states, and this is the lowest that a search found in this cell."]}, "run_times": {"this_property": ["r²SCAN+U single point with electric field gradients (76 atoms, 54 k-points, spin-polarised): 9.8 min on 16 vCPUs (Intel Xeon).", "r²SCAN+U single point (76 atoms, 54 k-points, spin-polarised): 16 min on 16 vCPUs (Intel Xeon).", "Together these used 6.9 vCPU-hours."]}}